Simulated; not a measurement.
{"formula": "La4Si2O7S3", "space_group": "I4_1/amd", "property": "elastic stiffness", "method": {"name": "r²SCAN, from the stresses under strains of about 1% with the atoms relaxed, at 0 K", "program": "dft", "known_error": "In our tests of r²SCAN on semiconductors and insulators without moments, the bulk modulus was typically 6% from the measured one (167 crystals), and the shear modulus 4%, mostly too high (57)."}, "notes": ["The constants are the independent ones, in Voigt's notation, with x along a and y in the plane of a and b.", "The first three moduli are a polycrystal's, as Hill's means of Reuss's and Voigt's bounds, and they give the sound speeds and the Debye temperature. The hydrostatic bulk modulus is a single crystal's, in the limit of zero pressure. The minimum conductivity is Cahill's estimate of what vibrations alone would carry in the same solid fully disordered, at high temperature, and isn't the crystal's.", "An elastically stable crystal can still have unstable vibrations.", "The remaining notes are on the crystal's structure and ground state.", "The gap in r²SCAN is typically 20 to 30% too narrow, by our tests."], "values": {"bulk_modulus_GPa": 113, "shear_modulus_GPa": 49.4, "young_modulus_GPa": 129, "poisson_ratio": 0.31, "elastically_stable": true, "elastic_constants_GPa": {"C11": 195, "C12": 76.7, "C13": 67.7, "C33": 198, "C44": 35.6, "C66": 58.9}, "density_g_per_cm3": 5.1, "hydrostatic_bulk_modulus_GPa": 113, "bulk_modulus_bounds_GPa": [113, 113], "shear_modulus_bounds_GPa": [47.6, 51.1], "universal_anisotropy_index": 0.37, "bulk_over_shear_modulus": 2.28, "young_moduli_along_x_y_z_GPa": [156, 156, 165], "linear_compressibilities_along_x_y_z_per_TPa": [2.92, 2.92, 3.05], "longitudinal_sound_speed_km_per_s": 5.91, "transverse_sound_speed_km_per_s": 3.11, "mean_sound_speed_km_per_s": 3.48, "debye_temperature_K": 405, "minimum_lattice_thermal_conductivity_W_per_m_K": 1.0}, "measured": ["Measured: density 5.18 g/cm³ (tetragonal, single crystal, calculated from X-ray cell)."], "structure": {"origin_choice": 2, "cell": {"a": 12.159, "c": 14.443}, "sites": [["La", "16g", 0.1709, 0.4209, 0.875], ["La", "16h", 0, 0.0124, 0.3424], ["Si", "16h", 0, 0.1266, 0.0977], ["O", "8e", 0, 0.25, 0.1435], ["O", "16h", 0, 0.0264, 0.1742], ["O", "32i", 0.1164, 0.11, 0.044], ["S", "4a", 0, 0.75, 0.125], ["S", "4b", 0, 0.25, 0.375], ["S", "16f", 0.3506, 0, 0]], "relaxed_in": "r²SCAN", "starting_structure": "a measured one from the Crystallography Open Database"}, "ground_state": {"method": "r²SCAN", "program": "dft", "energy_above_hull_meV_per_atom": 0, "magnetic_order": "none"}, "run_times": {"this_property": ["r²SCAN relaxation in a fixed cell for the elastic constants, 5 runs (64 atoms, 16 k-points): from 40 s (4 steps) to 94 s (6 steps) on 16 vCPUs (AMD EPYC), summing to 6.5 min."]}}